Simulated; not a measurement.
{"formula": "ZnO", "space_group": "Fm-3m", "property": "spin–orbit splittings at the band edges", "method": {"name": "r²SCAN with spin–orbit coupling", "program": "dft", "known_error": "In our tests on 11 semiconductors with no atom heavier than tellurium, r²SCAN's split-off energies were typically 5% under the measured ones (in Carrier and Wei, arXiv:cond-mat/0403409), while its gaps are usually too narrow, and its spin splittings have had only one test against measurement (Sakano et al., arXiv:1205.3005)."}, "notes": ["The bands, and so the gap, were made self-consistent with spin–orbit coupling, with no atom moved.", "The crystal has an inversion, which with time reversal keeps every level twofold, so no band's spins are split.", "The remaining notes are on the crystal's structure and ground state.", "A real form can lie above another if it is made at high pressure or temperature. DFT can also misrank two forms, as r²SCAN puts rutile above anatase, and hcp Co above bcc.", "The gap of an oxide of Zn, Cd, In or tetravalent Sn in r²SCAN is often half the real one."], "caution": "The crystal's structure or ground state is in some doubt; see the notes after the results.", "structure": {"cell": {"a": 4.267}, "sites": [["Zn", "4a", 0, 0, 0], ["O", "4b", 0.5, 0.5, 0.5]], "relaxed_in": "r²SCAN", "starting_structure": "a calculated one from the Materials Project"}, "values": {"r²SCAN_gap_without_the_coupling_eV": 1.57, "r²SCAN_gap_with_the_coupling_eV": 1.56, "valence_top_at": "L", "conduction_bottom_at": "Γ", "valence_spin_splitting_meV": 0, "valence_spin_splitting_coefficient_α_eV_Å": 0, "conduction_spin_splitting_meV": 0, "conduction_spin_splitting_coefficient_α_eV_Å": 0}, "measured": ["Measured on ZnO (P63mc): band gap 3.3 eV (298 K).", "Measured on ZnO (P63mc): band gap 3.37 eV (300 K).", "Measured on ZnO (phase not stated): band gap 3.37 eV (bulk literature value)."], "ground_state": {"method": "r²SCAN", "program": "dft", "energy_above_hull_meV_per_atom": 103, "magnetic_order": "none"}, "notes_on_the_results": {"notes": ["Without the coupling, neither edge is a threefold level that lies clear of the other bands, so no split-off energy is given.", "The remaining notes are on the crystal's structure and ground state.", "The crystal lies 103 meV per atom above another structure of this formula, a measured one (COD 2300450) in space group P6_3mc."]}, "run_times": {"this_property": ["r²SCAN+SOC single point with band energies (2 atoms, 432 k-points, with a search for the band edges): 3 s on 4 vCPUs (AMD EPYC)."]}}